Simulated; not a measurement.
{"film": "phosphosilicate glass with one P to eight Si", "guest": "Cs", "method": "Plane-wave PAW DFT in our DFT code, at Γ, in fixed periodic cells with one added atom of the guest. Many starts were proposed by a learned potential, and r²SCAN found every structure here, with a cutoff of 330 eV, coarse grids and a held total spin. Energies are single points at those structures, with a free spin and the program's search for lower electronic states, in r²SCAN, r²SCAN+rVV10 and PBEsol at 570 eV, and in HSE06 and DD-PBE0 at 510 eV. (The cutoffs are smooth, and the program's warnings quote their upper ends, 10% higher.) Another method may prefer another site, spin or path than r²SCAN's. DD-PBE0 is PBE0 with 1/ε∞ of exact exchange, here 0.46. A full shell with a wide gap was tested for a magnetic state only in r²SCAN. There is no spin–orbit coupling, and no thermal or zero-point term. A cell's highest filled and lowest empty Kohn–Sham levels are given where they lie at the guest, shifted for its images, which can put them outside the gap.", "cells": "The film is modelled by 5 periodic cells, with no surface, which were chosen from 12 for a low energy and a wide gap. Each was built from chosen groups, with no dangling bond, by Wooten, Winer and Weaire's bond switching on our own rough springs, at a chosen 2.2 g/cm³, so its chemistry is assumed, and a deposited film has more defects. The learned potential PET-MAD-S 1.6 then relaxed each, with or without a brief anneal, and kept whichever of 50 or more local disturbances lowered it, and r²SCAN+rVV10 relaxed it to zero stress. This record uses 3 of them.", "check_against_measurements": "We found no measured energy of solution or charge level to check these against. Ten ions' bonds in silica, two silicate glasses and As₂Se₃ were a mean of 3.7% from those in X-ray absorption, and mostly too long, which missed our mark of 3%. The measured ions have compensating charges nearby, which these lack, and six are in a glass of another composition.", "known_errors": "Cells scatter by a median 0.14 eV, and in 10 trials another seed's first search moved the stablest energy by a mean of 0.15 eV (each about 6% of a typical one), and at worst by 0.65 eV. In cells four times as large, 9 energies at charge +1 moved by a mean of 0.02 eV (about 1%), 16 at +2 by 0.10 eV (2%), and 10 at higher charges by 0.25 eV (5%), and at worst by 0.53 eV. About a tenth of charged sites have a potential that is centred away from the guest, and can be further off. VASP's r²SCAN, at the same structures, differed from 21 energies of solution by a mean of 0.04 eV (1.5%). A search twice as hard found a site over 0.1 eV lower for 16 of 81 charges, and ended that much higher for 3. Real films have rarer and deeper sites, and other defects, than a few small cells do, and their density may differ.", "film_alone": {"atoms_in_a_cell": {"Si": 32, "P": 4, "O": 74}, "density_g_per_cm3": 2.31, "r²SCAN_permittivity_at_Γ_as_a_median_of_three_cells": {"static": 4.0, "optical": 2.19}, "gap_at_Γ_eV": {"r²SCAN": 6.0, "r²SCAN+rVV10": 5.88, "PBEsol": 5.3, "HSE06": 7.1, "DD-PBE0": 10.04}}, "definitions": "An energy of solution is that of moving one atom from its own crystal (bcc Cs, relaxed in each semilocal method on a dense mesh), or from the vacuum, to the lowest site found in a cell. Any electrons go to or from the middle of that method's gap. A real contact sets another Fermi level, and each eV higher adds the charge × 1 eV, so a negative energy needn't mean that the metal dissolves. A charge is the whole cell's, and needn't be the guest's oxidation state. Its images are corrected by Kumagai and Oba's scheme. Charges from 0 to +1 were tried. A learned potential relaxed over 100 starts in a cell, in its voids and its bonds, and at each charge r²SCAN relaxed the lowest few and some others. The guest replaces no atom, so a slow reaction with the film could end lower. A charge has values only if r²SCAN leaves no loose electron, hole or spin in the film in at least half of the cells, though the film's own bonds may take up or give a pair of electrons. A level under 0 or over the gap lies in a band. Two of the film's atoms count as bonded up to 0.33 Å over their covalent radii's sum, unless both are Si, Ge, B or P and they share two or more N, O or C neighbours. A bond is listed as broken or made only if their distance also changes by over 0.5 Å, and a metal's contacts with metals, Si or Ge aren't listed.", "stablest_charge_at_mid-gap": {"r²SCAN": "+1", "r²SCAN+rVV10": "+1", "PBEsol": "+1", "HSE06": "+1", "DD-PBE0": "+1"}, "its_mean_energy_of_solution_eV": {"from_its_crystal": {"r²SCAN": -2.44, "r²SCAN+rVV10": -2.76, "PBEsol": -2.21}, "from_the_free_atom": {"r²SCAN": -3.11, "r²SCAN+rVV10": -3.53, "PBEsol": -2.98, "HSE06": -3.08, "DD-PBE0": -3.48}}, "references'_moments_μB": {"the_free_atom": 1.0}, "methods_agree_on": {"the_sign_from_its_crystal": true, "the_sign_from_the_free_atom": true}, "by_charge": {"+1": {"mean_from_its_crystal_eV": {"r²SCAN": -2.44, "r²SCAN+rVV10": -2.76, "PBEsol": -2.21}, "mean_from_the_free_atom_eV": {"r²SCAN": -3.11, "r²SCAN+rVV10": -3.53, "PBEsol": -2.98, "HSE06": -3.08, "DD-PBE0": -3.48}, "r²SCAN_lowest_sites": {"cell 1": {"from_its_crystal_eV": -2.24, "charge_correction_in_that_eV": 0.5, "film's_bonds_changed": "none", "neighbours_Å": "O 2.93, O 3.04, O 3.18, O 3.32, O 3.42, O 3.46, O 3.48, O 3.63", "guest's_Bader_charge_e": 0.93, "cell's_moment_μB": 0, "atoms_within_3.6_Å_of_the_guest_xyz": "O -0.81 2.81 -0.18; O -0.34 -2.58 1.57; O 2.81 -0.42 -1.43; O 3.02 1.37 0.13; O -1.10 2.26 2.32; O 1.00 -1.09 -3.13; O 0.99 -0.91 3.21"}, "cell 2": {"from_its_crystal_eV": -2.68, "charge_correction_in_that_eV": 0.48, "film's_bonds_changed": "none", "neighbours_Å": "O 2.98, O 3.07, O 3.17, O 3.18, O 3.20, O 3.22, O 3.22, O 3.36", "guest's_Bader_charge_e": 0.93, "cell's_moment_μB": 0, "atoms_within_3.6_Å_of_the_guest_xyz": "O -2.84 0.39 -0.82; O -2.20 -2.13 0.23; O -0.33 1.22 2.90; O -0.72 2.80 -1.33; O 1.83 2.43 -1.02; O 2.16 0.69 2.29; O -0.28 -2.82 -1.52; O 2.24 0.31 -2.49"}, "cell 3": {"from_its_crystal_eV": -2.4, "charge_correction_in_that_eV": 0.51, "film's_bonds_changed": "none", "neighbours_Å": "O 3.16, O 3.19, O 3.32, O 3.39, O 3.42, O 3.48, O 3.48, O 3.49, O 3.51, O 3.62", "guest's_Bader_charge_e": 0.94, "cell's_moment_μB": 0, "atoms_within_3.6_Å_of_the_guest_xyz": "O -0.58 -2.86 -1.20; O -0.25 3.10 -0.67; O 0.79 -3.12 0.82; O -3.38 0.11 -0.18; O 1.49 2.18 2.18; O -0.71 -0.21 3.40; O -0.65 1.89 -2.85; O -2.41 2.40 0.78; O 1.93 -0.21 2.92"}}}}, "charges_with_no_value": {"0": "In r²SCAN an electron lies in the film, away from the guest, in most or all of the cells."}, "run_times": ["the guest's starting places, by geometry alone, 3 runs: 10 to 13 s each on 4 vCPUs (AMD EPYC 9755).", "relaxations with a learned potential, and not DFT, 12 runs (111 atoms): 7 to 43 s each on one shared H100.", "relaxations at each charge, in r²SCAN at the searches' cutoff, in our DFT code, 3 runs (111 atoms): 32 to 37 s each on one H100.", "single points in r²SCAN, then r²SCAN+rVV10, then PBEsol, with the search for lower states, in our DFT code, 6 runs (110 to 111 atoms): 50 to 125 s each on 8 vCPUs (AMD EPYC, AMD EPYC 9755).", "single points in HSE06, then DD-PBE0, with the search for lower states, in our DFT code, 3 runs (110 atoms): 14 to 17 s each on one H200.", "single points in HSE06, then DD-PBE0, with the search for lower states, in our DFT code, 3 runs (111 atoms): 15 to 16 s each on one H100.", "relaxations of the film with the guest taken out, in r²SCAN at the searches' cutoff, in our DFT code, 3 runs (110 atoms): 54 to 79 s each on 4 vCPUs (AMD EPYC 9755).", "the free atom in r²SCAN, in our DFT code (1 atoms): 30 s on 8 vCPUs (AMD EPYC).", "the free atom in r²SCAN+rVV10, in our DFT code (1 atoms): 37 s on 8 vCPUs (AMD EPYC).", "the free atom in PBEsol, in our DFT code (1 atoms): 22 s on 8 vCPUs (AMD EPYC).", "the free atom in HSE06, in our DFT code (1 atoms): 32 s on 8 vCPUs (AMD EPYC).", "the free atom in DD-PBE0, in our DFT code (1 atoms): 52 s on 8 vCPUs (AMD EPYC 9755).", "the guest's own crystal, relaxed in r²SCAN, in our DFT code (1 atoms): 26 s on 8 vCPUs (AMD EPYC).", "the guest's own crystal, relaxed in r²SCAN+rVV10, in our DFT code (1 atoms): 19 s on 8 vCPUs (AMD EPYC).", "the guest's own crystal, relaxed in PBEsol, in our DFT code (1 atoms): 12 s on 8 vCPUs (AMD EPYC)."]}